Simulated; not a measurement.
{"formula": "CaV4O10", "space_group": "Aem2", "property": "surface energy and work function", "of": {"face": "(0 1 1)", "terminations": ["5 O, with 2 V at 0.27 Å beneath it as cut", "3 O, with 2 O at 0.18 Å beneath it as cut"]}, "method": {"name": "r²SCAN on a slab", "program": "dft", "known_error": "In our r²SCAN tests on four faces of Fe and Ni, work functions were 0.25 to 1.0 eV too low, and Fe's mean surface energy matched measurement; other magnets' are untested."}, "notes": ["The slab was started in the crystal's magnetic order, and no other was tried at the face.", "The surface stress is rough: in our test on one face of a metal, it went from 0.8 to 1.9 N/m with the mesh and the thickness.", "The moments are sizes, for each element's outermost atoms, however deep those lie. Each is within a sphere whose radius is about 0.4 of its atom's shortest bond, so a change in that bond at the face changes the value by that alone.", "The cut breaks 5.9 V–O (1.90 to 1.93 Å) and 4.5 Ca–O (2.34 to 2.50 Å) bonds per nm², for the two new faces together.", "The slab's two sides differ, so its energy and stress are their means, and any pair of numbers is in the order of the terminations.", "The slab's atoms weren't shaken in DFT, so any distortion that orders the orbitals at the face may have been missed. In our tests with a U on six faces whose ions have a choice of orbitals, shaking lowered two surface energies, by 12 and 23%.", "The slab is bare and stoichiometric. A learned potential (PET-OMat) chose its cut and starting positions, from which r²SCAN relaxed it, with its middle held. A reconstruction may have been missed, and no other thickness was tried.", "The remaining notes are on the crystal's structure and ground state.", "Without a U, r²SCAN can turn an insulating oxide or halide with moments into a metal.", "r²SCAN can give a metal moments that are too large, or that the real one lacks, and can choose the wrong order."], "caution": "Some of these results are doubtful; see the notes after them.", "structure": {"cell": {"a": 11.278, "b": 7.166, "c": 9.537}, "sites": [["Ca", "4a", 0, 0, 0], ["V", "4c", 0.1538, 0.25, 0.2286], ["V", "4c", 0.1562, 0.25, 0.7342], ["V", "8d", 0.3487, 0.0005, 0.6117], ["O", "4b", 0.5, 0, 0.1605], ["O", "4c", 0.0002, 0.25, 0.1576], ["O", "4c", 0.1269, 0.25, 0.9033], ["O", "4c", 0.1281, 0.25, 0.398], ["O", "4c", 0.3189, 0.25, 0.1696], ["O", "4c", 0.3204, 0.25, 0.6705], ["O", "8d", 0.1732, 0.0011, 0.1647], ["O", "8d", 0.3477, 0.0005, 0.4464]], "relaxed_in": "r²SCAN", "starting_structure": "a calculated one from the Alexandria database", "slab": {"atoms": 60, "thickness_A": 11.5, "surface_cell": {"a": 5.96, "b": 11.28, "gamma": 90.0}}}, "values": {"mean_surface_energy_J_per_m2": 0.78, "work_function_eV": [4.89, 4.79], "mean_tensile_surface_stress_averaged_over_directions_N_per_m": 1.2, "outer_atoms_move_out_from_slab_middle_A": [{"O": {"least": -0.07, "greatest": 0.33}}, {"O": {"least": 0.08, "greatest": 0.23}}], "moment_within_spheres_of_topmost_atoms_μB": [{"V": {"least": 0.01, "greatest": 0.58}}, {"V": 0.61}], "their_moment_within_spheres_in_the_crystal_μB": [{"V": 0.14}, {"V": 0.57}]}, "ground_state": {"method": "r²SCAN", "program": "dft", "energy_above_hull_meV_per_atom": 43, "magnetic_order": "ferrimagnetic", "kind_of_order_is_decided_in_this_method": false}, "notes_on_the_results": {"notes": ["In r²SCAN+U (U = 1 eV on V) the crystal has a gap of 0.32 eV. Here it's relaxed and cut without the U, which our slabs keep only for closed shells, or for magnets with a clear gap. The slab's d or f electrons may still have settled in other orbitals than the crystal's, which isn't checked directly.", "The remaining notes are on the crystal's structure and ground state.", "The crystal's structure is within 0.1 Å of space group Pmm2.", "The crystal's relaxation began in space group Amm2 with 15 atoms in the primitive cell, and didn't keep that symmetry.", "Learned potentials relaxed some other structures of this formula and put them higher, and DFT didn't calculate them, so one may still be lower.", "The magnetic order is undecided, since a start with parallel spins from this structure ends lower.", "Against the structure on which the magnetic orders were first compared, the lowest one's relaxation strains the crystal by up to 21.7% and shifts atoms by up to 0.88 Å.", "Relaxed from the crystal's structure, a start with parallel spins ends as low or lower, so the magnetic order is in doubt."]}, "run_times": {"this_property": ["The learned potential PET-OMat, first guess at the structure, which DFT may not use (30 atoms): 8 s on 4 vCPUs (Intel Xeon).", "The learned potential PET-OMat, screening and relaxations of candidate slabs, 4 runs: from 2.2 min (at most 96 atoms, 1 face) to 7.7 min (at most 172 atoms, 5 faces) on 16 vCPUs (AMD EPYC), summing to 20 min.", "r²SCAN relaxation in a fixed cell, 3 runs (spin-polarised, cell with vacuum): from 4.0 min (60 atoms, 24 k-points, 9 steps) to 7.5 min (60 atoms, 28 k-points, 8 steps) on 16 vCPUs (AMD EPYC), summing to 19 min.", "r²SCAN single point, 6 runs (spin-polarised): from 2.7 min (30 atoms, 600 k-points) to 9.5 min (90 atoms, 64 k-points, cell with vacuum) on 16 vCPUs (AMD EPYC), summing to 34 min.", "Together these used 19 vCPU-hours.", "These runs were for 3 cuts of its faces together."]}}